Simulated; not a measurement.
{"series": "Ions by the loss of Cl from WOₙCl, in the gas", "what_changes": "the number of O ligands, n", "about": "These values are gathered from the members' own records, and the series may have further members that aren't given here. A pair of members is compared in the methods that have both. The methods disagree on it if two put it in opposite orders, each by more than any stated margin, and it's otherwise too close to tell if one is within that margin. Signs are counted likewise. A percentage is null where the mean size is within the margin. Agreement between methods doesn't show that they're right.", "quantities": [{"quantity": "the threshold at 0 K of dissociative attachment, with the electron on what is lost, in eV", "methods_and_checks": ["A threshold is the least energy that an electron has to bring for the parts at rest, with no barrier or resonance calculated, and a negative one means that the step gives out energy. Single points in PySCF, in a triple-zeta basis with diffuse functions (quadruple zeta for CCSD(T)), on ωB97X-D3(BJ) structures, with a shared spin–orbit shift and, unless the value is vertical, zero-point energy. A member may never have been made. Each ion has the lowest form that any start reached. Other isomers weren't searched for, and may lie lower. Thresholds of attachment aren't checked against measurements."], "members": [{"member": "e⁻ + WCl → W + Cl⁻", "note": "The quintet of W lies too close to its septet to be sure of its spin.", "ωB97M-V": 0.7, "PBE0-D3(BJ)": 0.66, "r²SCAN-D4": 0.67, "B2GP-PLYP-D3(BJ)": 0.82, "CCSD(T)": 0.62}, {"member": "e⁻ + WOCl → WO + Cl⁻", "note": "The methods disagree on the spin of WO: the singlet is lower in r²SCAN-D4, by up to 0.03 eV. The relaxed WO is taken as the triplet in every method.", "ωB97M-V": 0.84, "PBE0-D3(BJ)": 1.2, "r²SCAN-D4": 1.4, "B2GP-PLYP-D3(BJ)": 0.96, "CCSD(T)": 0.84}, {"member": "e⁻ + WO2Cl → WO2 + Cl⁻", "note": "In ωB97M-V, WO2 is a mixture of spins (⟨S²⟩ is 0.44, against 0.00 for a pure singlet), and no energy is corrected for that.", "ωB97M-V": 1.26, "PBE0-D3(BJ)": 1.37, "r²SCAN-D4": 1.4, "B2GP-PLYP-D3(BJ)": 1.38, "CCSD(T)": 1.23}], "agreement": {"margin": 0.05, "all methods": {"on_each_member's_sign": {"agree": 3, "disagree": 0}, "on_each_pair's_order": {"agree": 2, "disagree": 0, "too_close_to_tell": 1}}, "PBE0-D3(BJ) against ωB97M-V": {"on_each_member's_sign": {"agree": 3, "disagree": 0}, "on_each_pair's_order": {"agree": 3, "disagree": 0}, "mean_difference": 0.143, "mean_absolute_difference_as_percent_of_the_mean_size": 18.2, "mean_absolute_difference_in_changes_between_members_as_percent_of_their_mean_size": 71.4}, "r²SCAN-D4 against ωB97M-V": {"on_each_member's_sign": {"agree": 3, "disagree": 0}, "on_each_pair's_order": {"agree": 2, "disagree": 0, "too_close_to_tell": 1}, "mean_difference": 0.223, "mean_absolute_difference_as_percent_of_the_mean_size": 26.1, "mean_absolute_difference_in_changes_between_members_as_percent_of_their_mean_size": 105.4}, "B2GP-PLYP-D3(BJ) against ωB97M-V": {"on_each_member's_sign": {"agree": 3, "disagree": 0}, "on_each_pair's_order": {"agree": 3, "disagree": 0}, "mean_difference": 0.12, "mean_absolute_difference_as_percent_of_the_mean_size": 12.9, "mean_absolute_difference_in_changes_between_members_as_percent_of_their_mean_size": 0.0}, "CCSD(T) against ωB97M-V": {"on_each_member's_sign": {"agree": 3, "disagree": 0}, "on_each_pair's_order": {"agree": 3, "disagree": 0}, "mean_difference": -0.0367, "mean_absolute_difference_as_percent_of_the_mean_size": 3.9, "mean_absolute_difference_in_changes_between_members_as_percent_of_their_mean_size": 14.3}}}, {"quantity": "the threshold at 0 K of dissociative ionisation, in eV", "methods_and_checks": ["A threshold is the least energy that an electron has to bring for the parts at rest, with no barrier or resonance calculated, and a negative one means that the step gives out energy. Single points in PySCF, in a triple-zeta basis with diffuse functions (quadruple zeta for CCSD(T)), on ωB97X-D3(BJ) structures, with a shared spin–orbit shift and, unless the value is vertical, zero-point energy. A member may never have been made. Each ion has the lowest form that any start reached. Other isomers weren't searched for, and may lie lower. The check that follows covers only the members that are marked as within it. On 16 measured thresholds of dissociative ionisation (of halomethanes, three hydrides and three carbonyls), ωB97M-V is off by a mean of 0.25 eV (2.1%), which passes the limit of 3% that was set beforehand, as do its trends."], "members": [{"member": "e⁻ + WCl → W⁺ + Cl + 2 e⁻", "note": "The spin–orbit shift, which is only rough for a transition metal's ions, is 0.26 eV for this value.", "ωB97M-V": 11.86, "PBE0-D3(BJ)": 12.0, "r²SCAN-D4": 12.16, "B2GP-PLYP-D3(BJ)": 11.85, "CCSD(T)": 11.78}, {"member": "e⁻ + WOCl → WO⁺ + Cl + 2 e⁻", "ωB97M-V": 12.5, "PBE0-D3(BJ)": 12.45, "r²SCAN-D4": 12.55, "B2GP-PLYP-D3(BJ)": 12.35, "CCSD(T)": 12.32}, {"member": "e⁻ + WO2Cl → WO2⁺ + Cl + 2 e⁻", "ωB97M-V": 13.68, "PBE0-D3(BJ)": 13.61, "r²SCAN-D4": 13.67, "B2GP-PLYP-D3(BJ)": 13.48, "CCSD(T)": 13.44}], "agreement": {"margin": 0.05, "all methods": {"on_each_member's_sign": {"agree": 3, "disagree": 0}, "on_each_pair's_order": {"agree": 3, "disagree": 0}}, "PBE0-D3(BJ) against ωB97M-V": {"on_each_member's_sign": {"agree": 3, "disagree": 0}, "on_each_pair's_order": {"agree": 3, "disagree": 0}, "mean_difference": 0.00667, "mean_absolute_difference_as_percent_of_the_mean_size": 0.7, "mean_absolute_difference_in_changes_between_members_as_percent_of_their_mean_size": 11.5}, "r²SCAN-D4 against ωB97M-V": {"on_each_member's_sign": {"agree": 3, "disagree": 0}, "on_each_pair's_order": {"agree": 3, "disagree": 0}, "mean_difference": 0.113, "mean_absolute_difference_as_percent_of_the_mean_size": 0.9, "mean_absolute_difference_in_changes_between_members_as_percent_of_their_mean_size": 17.0}, "B2GP-PLYP-D3(BJ) against ωB97M-V": {"on_each_member's_sign": {"agree": 3, "disagree": 0}, "on_each_pair's_order": {"agree": 3, "disagree": 0}, "mean_difference": -0.12, "mean_absolute_difference_as_percent_of_the_mean_size": 0.9, "mean_absolute_difference_in_changes_between_members_as_percent_of_their_mean_size": 10.4}, "CCSD(T) against ωB97M-V": {"on_each_member's_sign": {"agree": 3, "disagree": 0}, "on_each_pair's_order": {"agree": 3, "disagree": 0}, "mean_difference": -0.167, "mean_absolute_difference_as_percent_of_the_mean_size": 1.3, "mean_absolute_difference_in_changes_between_members_as_percent_of_their_mean_size": 8.8}}}, {"quantity": "the threshold at 0 K of dissociative attachment, with the electron on what remains, in eV", "methods_and_checks": ["A threshold is the least energy that an electron has to bring for the parts at rest, with no barrier or resonance calculated, and a negative one means that the step gives out energy. Single points in PySCF, in a triple-zeta basis with diffuse functions (quadruple zeta for CCSD(T)), on ωB97X-D3(BJ) structures, with a shared spin–orbit shift and, unless the value is vertical, zero-point energy. A member may never have been made. Each ion has the lowest form that any start reached. Other isomers weren't searched for, and may lie lower. Thresholds of attachment aren't checked against measurements."], "members": [{"member": "e⁻ + WCl → W⁻ + Cl", "ωB97M-V": 3.22, "PBE0-D3(BJ)": 3.42, "r²SCAN-D4": 3.55, "B2GP-PLYP-D3(BJ)": 3.31, "CCSD(T)": 3.04}, {"member": "e⁻ + WOCl → WO⁻ + Cl", "ωB97M-V": 3.44, "PBE0-D3(BJ)": 3.66, "r²SCAN-D4": 3.81, "B2GP-PLYP-D3(BJ)": 3.63, "CCSD(T)": 3.43}, {"member": "e⁻ + WO2Cl → WO2⁻ + Cl", "note": "In the reference determinant of CCSD(T), WO2⁻ is a mixture of spins (⟨S²⟩ is 1.09, against 0.75 for a pure doublet), which makes CCSD(T) and B2GP-PLYP-D3(BJ) less sure.", "ωB97M-V": 2.67, "PBE0-D3(BJ)": 2.8, "r²SCAN-D4": 2.88, "B2GP-PLYP-D3(BJ)": 2.93, "CCSD(T)": 2.69}], "agreement": {"margin": 0.05, "all methods": {"on_each_member's_sign": {"agree": 3, "disagree": 0}, "on_each_pair's_order": {"agree": 3, "disagree": 0}}, "PBE0-D3(BJ) against ωB97M-V": {"on_each_member's_sign": {"agree": 3, "disagree": 0}, "on_each_pair's_order": {"agree": 3, "disagree": 0}, "mean_difference": 0.183, "mean_absolute_difference_as_percent_of_the_mean_size": 5.9, "mean_absolute_difference_in_changes_between_members_as_percent_of_their_mean_size": 11.7}, "r²SCAN-D4 against ωB97M-V": {"on_each_member's_sign": {"agree": 3, "disagree": 0}, "on_each_pair's_order": {"agree": 3, "disagree": 0}, "mean_difference": 0.303, "mean_absolute_difference_as_percent_of_the_mean_size": 9.8, "mean_absolute_difference_in_changes_between_members_as_percent_of_their_mean_size": 20.8}, "B2GP-PLYP-D3(BJ) against ωB97M-V": {"on_each_member's_sign": {"agree": 3, "disagree": 0}, "on_each_pair's_order": {"agree": 3, "disagree": 0}, "mean_difference": 0.18, "mean_absolute_difference_as_percent_of_the_mean_size": 5.8, "mean_absolute_difference_in_changes_between_members_as_percent_of_their_mean_size": 22.1}, "CCSD(T) against ωB97M-V": {"on_each_member's_sign": {"agree": 3, "disagree": 0}, "on_each_pair's_order": {"agree": 3, "disagree": 0}, "mean_difference": -0.0567, "mean_absolute_difference_as_percent_of_the_mean_size": 2.3, "mean_absolute_difference_in_changes_between_members_as_percent_of_their_mean_size": 26.0}}}]}